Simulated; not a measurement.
{"formula": "C4H5N5O2", "space_group": "P2_1/c", "property": "refractive index and optical absorption", "method": {"name": "r²SCAN+rVV10 by independent particles, moved to HSE06's gap, without excitons, local fields, phonons or spin–orbit coupling", "program": "dft", "known_error": "In our tests on three crystals of molecules or rare-gas atoms the refractive index was 6 to 9% too high, partly because their relaxed cells are denser than the measured ones."}, "notes": ["Local fields, which are strong in a molecule or a molecular ion, would lower the index most along its bonds, and can halve the birefringence, though they hardly changed a carbonate's.", "The onsets rest on HSE06's gap, which is too narrow in such crystals, and leave out excitons, which lower a real edge and so take back much of that error, or reverse it. In our two tests, that gap lay 0.3 and 0.4 eV above the measured edge of absorption.", "The remaining notes are on the crystal's structure and ground state.", "In a crystal of molecules, the gap in r²SCAN+rVV10 was typically 35 to 45% narrower than by G₀W₀ in our tests."], "structure": {"cell": {"a": 3.486, "b": 15.933, "c": 11.147, "beta": 97.9}, "sites": [["C", "4e", 0.0361, 0.188, 0.2118], ["C", "4e", 0.0554, 0.1724, 0.3366], ["C", "4e", 0.1421, 0.1354, 0.1201], ["C", "4e", 0.2153, 0.0984, 0.4055], ["H", "4e", 0.0683, 0.1458, 0.5638], ["H", "4e", 0.309, 0.6483, 0.6934], ["H", "4e", 0.3188, 0.0493, 0.5737], ["H", "4e", 0.3833, 0.0583, 0.8938], ["H", "4e", 0.4601, 0.5187, 0.7196], ["O", "4e", 0.369, 0.0419, 0.3518], ["O", "4e", 0.5698, 0.5691, 0.6889], ["N", "4e", 0.0831, 0.7399, 0.113], ["N", "4e", 0.1122, 0.7347, 0.811], ["N", "4e", 0.1754, 0.7079, 0.7038], ["N", "4e", 0.193, 0.0979, 0.5233], ["N", "4e", 0.2303, 0.0908, 0.047]], "relaxed_in": "r²SCAN+rVV10", "starting_structure": "a measured one from the Crystallography Open Database"}, "values": {"refractive_index_at_long_wavelengths": 1.73, "electronic_permittivity": 2.99, "refractive_index_at_589_nm": 1.76, "refractive_index_at_589_nm_by_polarisation": {"at 19° from a": 1.53, "along b": 1.81, "at 11° from c": 1.93}, "birefringence_at_long_wavelengths": 0.36, "birefringence_at_589_nm": 0.393, "abbe_number": 30, "onset_of_direct_absorption_at_1_per_μm_eV": 5.25, "onset_above_band_gap_eV": 0.04, "onset_of_direct_absorption_at_10_per_μm_eV": 5.31, "direct_absorption_at_589_nm_per_μm": 0, "efficiency_of_an_ideal_solar_cell_0.5_μm_thick_by_direct_absorption_percent": 0.0}, "ground_state": {"method": "r²SCAN+rVV10", "program": "dft", "energy_above_hull_meV_per_atom": 227, "magnetic_order": "none"}, "notes_on_the_results": {"notes": ["Every transition is moved up by 1.07 eV, which makes the least direct gap 5.25 eV, as in HSE06. The band gap in HSE06 is 5.21 eV, and without phonons nothing is absorbed between the two.", "The transition across r²SCAN+rVV10's least direct gap, at Γ, is weak: its Kane energy 2|p|²/m is 0.24 eV, as a mean over polarisations. Several states lie at each end, and the Kane energy is summed over those at one end. The first transition at that point whose mean Kane energy is 1 eV or more lies 0.18 eV higher. But absorption is strong just above that gap, so the transition across the least direct gap doesn't describe the edge.", "Some polarisation reaches 1 per μm at 5.25 eV, and at 5.36 eV all of them do, a spread of 0.10 eV. The first polarisation lies at 11° from c and the last at 19° from a, 90° apart.", "Up to 12 eV, the mean ε₂, smoothed by 0.1 eV, has 5 peaks, of which the lowest in energy and the most prominent are 2.1 at 5.5 eV, 5.0 at 6.0 eV, 6.5 at 6.4 eV and 3.1 at 9.0 eV.", "The remaining notes are on the crystal's structure and ground state.", "Its volume ends 9% smaller than in the measured structure from which it began. The calculation leaves out thermal and zero-point expansion."]}, "run_times": {"this_property": ["HSE06 single point with band energies (64 atoms, 10 k-points, bands at 7 k-points): 40 s on 16 vCPUs (Intel Xeon).", "r²SCAN+rVV10 single point with independent-particle optics (64 atoms, 28 k-points, 14-point k-mesh for the optics, 267 bands, k·p interpolation between the k-points): 55 s on 16 vCPUs (Intel Xeon).", "r²SCAN+rVV10 single point with independent-particle optics (64 atoms, 28 k-points, 1 k-point for the optics, 96 empty bands): 45 s on 16 vCPUs (Intel Xeon).", "Together these used 37 vCPU-minutes."]}}